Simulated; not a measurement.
{"formula": "C22H22I8N4S4", "space_group": "P-1", "property": "electric field gradients and quadrupole couplings", "method": {"name": "r²SCAN+rVV10", "program": "dft", "known_error": "In our tests on 74 crystals, 83 quadrupole couplings of various elements lay typically 10% from the measured ones, and within 25% four times in five, though small ones can be far off."}, "notes": ["The gradients are for atoms at rest. Vzz is the tensor's principal value of largest size. A coupling is the size of eQVzz/h, for the isotope's tabulated quadrupole moment Q (Stone, IAEA, INDC(NDS)-0833, 2021). A site's number counts its element's sites in the structure's order.", "Spin–orbit coupling is left out, which can move the gradients at and beside I. In our tests it moved some heavy elements' by next to nothing, and Bi's in Bi₂Se₃ by over half.", "Our tests had no ²H, and no ¹⁴N in a molecule. Where water or a CH₃, NH₃ or NH₄ group turns, a measured coupling is an average, and can be far smaller.", "The remaining notes are on the crystal's structure and ground state.", "The gap in r²SCAN+rVV10 is typically 20 to 30% too narrow, by our tests.", "With spin–orbit coupling a gap in r²SCAN+rVV10 is usually too narrow, so it needn't be nearer the real one than the gap without."], "caution": "Some of these results are doubtful; see the notes after them.", "structure": {"cell": {"a": 9.375, "b": 9.564, "c": 11.356, "alpha": 95.75, "beta": 98.73, "gamma": 112.72}, "sites": [["C", "2i", 0.0092, 0.0366, 0.659], ["C", "2i", 0.0136, 0.6202, 0.8862], ["C", "2i", 0.0415, 0.9077, 0.6483], ["C", "2i", 0.0941, 0.5348, 0.8457], ["C", "2i", 0.137, 0.6832, 0.2134], ["C", "2i", 0.1481, 0.4524, 0.1249], ["C", "2i", 0.1862, 0.9181, 0.7111], ["C", "2i", 0.2256, 0.6082, 0.1752], ["C", "2i", 0.2555, 0.1822, 0.7901], ["C", "2i", 0.2944, 0.0557, 0.7821], ["C", "2i", 0.3624, 0.5, 0.7954], ["H", "2i", 0.0453, 0.199, 0.4069], ["H", "2i", 0.0786, 0.7406, 0.9263], ["H", "2i", 0.082, 0.2657, 0.7495], ["H", "2i", 0.101, 0.9622, 0.3853], ["H", "2i", 0.1928, 0.8043, 0.2535], ["H", "2i", 0.2124, 0.3879, 0.0935], ["H", "2i", 0.2155, 0.8189, 0.7035], ["H", "2i", 0.2881, 0.4425, 0.7064], ["H", "2i", 0.3518, 0.6697, 0.185], ["H", "2i", 0.408, 0.0664, 0.8304], ["H", "2i", 0.4807, 0.5707, 0.7833], ["N", "2i", 0.0202, 0.386, 0.7963], ["N", "2i", 0.115, 0.169, 0.7288], ["S", "2i", 0.2992, 0.6361, 0.8653], ["S", "2i", 0.3832, 0.3558, 0.8839], ["I", "1a", 0, 0, 0], ["I", "1f", 0.5, 0, 0.5], ["I", "2i", 0.1604, 0.5512, 0.4966], ["I", "2i", 0.324, 0.0723, 0.1232], ["I", "2i", 0.452, 0.2876, 0.5107]], "relaxed_in": "r²SCAN+rVV10", "starting_structure": "a measured one from the Crystallography Open Database"}, "values": {"sites": {"C1": {"Vzz_1e21_V_per_m2": -3.23, "asymmetry": 0.77}, "C2": {"Vzz_1e21_V_per_m2": 2.51, "asymmetry": 0.3}, "C3": {"Vzz_1e21_V_per_m2": 2.95, "asymmetry": 0.14}, "C4": {"Vzz_1e21_V_per_m2": -2.1, "asymmetry": 0.8}, "C5": {"Vzz_1e21_V_per_m2": 3.0, "asymmetry": 0.9}, "C6": {"Vzz_1e21_V_per_m2": 3.91, "asymmetry": 0.04}, "C7": {"Vzz_1e21_V_per_m2": 4.37, "asymmetry": 0.1}, "C8": {"Vzz_1e21_V_per_m2": 2.8, "asymmetry": 0.03}, "C9": {"Vzz_1e21_V_per_m2": -2.34, "asymmetry": 0.52}, "C10": {"Vzz_1e21_V_per_m2": 2.84, "asymmetry": 0.35}, "C11": {"Vzz_1e21_V_per_m2": -2.89, "asymmetry": 0.96}, "H1": {"Vzz_1e21_V_per_m2": 2.82, "asymmetry": 0.06, "isotope": "2H", "quadrupole_coupling_size_MHz": 0.195, "highest_NQR_line_MHz": 0.149}, "H2": {"Vzz_1e21_V_per_m2": 2.82, "asymmetry": 0.08, "isotope": "2H", "quadrupole_coupling_size_MHz": 0.195, "highest_NQR_line_MHz": 0.15}, "H3": {"Vzz_1e21_V_per_m2": 1.07, "asymmetry": 0.43, "isotope": "2H", "quadrupole_coupling_size_MHz": 0.074, "highest_NQR_line_MHz": 0.064}, "H4": {"Vzz_1e21_V_per_m2": 2.78, "asymmetry": 0.08, "isotope": "2H", "quadrupole_coupling_size_MHz": 0.192, "highest_NQR_line_MHz": 0.148}, "H5": {"Vzz_1e21_V_per_m2": 2.78, "asymmetry": 0.1, "isotope": "2H", "quadrupole_coupling_size_MHz": 0.192, "highest_NQR_line_MHz": 0.149}, "H6": {"Vzz_1e21_V_per_m2": 2.8, "asymmetry": 0.04, "isotope": "2H", "quadrupole_coupling_size_MHz": 0.194, "highest_NQR_line_MHz": 0.147}, "H7": {"Vzz_1e21_V_per_m2": 2.75, "asymmetry": 0.04, "isotope": "2H", "quadrupole_coupling_size_MHz": 0.19, "highest_NQR_line_MHz": 0.144}, "H8": {"Vzz_1e21_V_per_m2": 2.69, "asymmetry": 0.04, "isotope": "2H", "quadrupole_coupling_size_MHz": 0.186, "highest_NQR_line_MHz": 0.141}, "H9": {"Vzz_1e21_V_per_m2": 2.9, "asymmetry": 0.07, "isotope": "2H", "quadrupole_coupling_size_MHz": 0.2, "highest_NQR_line_MHz": 0.153}, "H10": {"Vzz_1e21_V_per_m2": 2.81, "asymmetry": 0.07, "isotope": "2H", "quadrupole_coupling_size_MHz": 0.194, "highest_NQR_line_MHz": 0.149}, "H11": {"Vzz_1e21_V_per_m2": 2.67, "asymmetry": 0.04, "isotope": "2H", "quadrupole_coupling_size_MHz": 0.184, "highest_NQR_line_MHz": 0.14}, "N1": {"Vzz_1e21_V_per_m2": -7.02, "asymmetry": 0.14, "isotope": "14N", "quadrupole_coupling_size_MHz": 3.47, "highest_NQR_line_MHz": 2.73}, "N2": {"Vzz_1e21_V_per_m2": 3.28, "asymmetry": 0.67, "isotope": "14N", "quadrupole_coupling_size_MHz": 1.62, "highest_NQR_line_MHz": 1.49}, "S1": {"Vzz_1e21_V_per_m2": -22.6, "asymmetry": 0.84, "isotope": "33S", "quadrupole_coupling_size_MHz": 37.9, "highest_NQR_line_MHz": 21.1}, "S2": {"Vzz_1e21_V_per_m2": -24.6, "asymmetry": 0.74, "isotope": "33S", "quadrupole_coupling_size_MHz": 41.3, "highest_NQR_line_MHz": 22.5}, "I1": {"Vzz_1e21_V_per_m2": 140, "asymmetry": 0.02, "Vzz_axis": "towards a neighbouring I", "isotope": "127I", "quadrupole_coupling_size_MHz": 2324, "highest_NQR_line_MHz": 697}, "I2": {"Vzz_1e21_V_per_m2": 141, "asymmetry": 0.03, "Vzz_axis": "towards a neighbouring I", "isotope": "127I", "quadrupole_coupling_size_MHz": 2350, "highest_NQR_line_MHz": 705}, "I3": {"Vzz_1e21_V_per_m2": 122, "asymmetry": 0.05, "Vzz_axis": "towards a neighbouring I", "isotope": "127I", "quadrupole_coupling_size_MHz": 2025, "highest_NQR_line_MHz": 607}, "I4": {"Vzz_1e21_V_per_m2": 70.1, "asymmetry": 0.05, "Vzz_axis": "towards a neighbouring I", "isotope": "127I", "quadrupole_coupling_size_MHz": 1165, "highest_NQR_line_MHz": 349}, "I5": {"Vzz_1e21_V_per_m2": 60.5, "asymmetry": 0.63, "Vzz_axis": "towards a neighbouring I", "isotope": "127I", "quadrupole_coupling_size_MHz": 1007, "highest_NQR_line_MHz": 283}}}, "ground_state": {"method": "r²SCAN+rVV10", "program": "dft", "energy_above_hull_meV_per_atom": 211, "magnetic_order": "none"}, "notes_on_the_results": {"notes": ["By Löwdin's projections, I1's p orbital along the axis of Vzz holds 1.09 electrons, and the two across it 1.97 each on average; I2's p orbital along the axis of Vzz holds 1.08 electrons, and the two across it 1.97 each on average; I3's p orbital along the axis of Vzz holds 1.17 electrons, and the two across it 1.96 each on average. These counts move charge from anions to cations, so they compare only between sites with like neighbours, and to about 0.03 electron. In our tests such counts followed large changes of a gradient, but not always those of about 10%.", "Where the asymmetry is near 1, Vzz's sign and axis say little.", "The remaining notes are on the crystal's structure and ground state.", "The ground state's band edges weren't searched for again with spin–orbit coupling, so its gap with that may be too wide."]}, "run_times": {"this_property": ["r²SCAN+rVV10 single point with electric field gradients (60 atoms, 48 k-points): 25 s on 16 vCPUs (AMD EPYC).", "r²SCAN+rVV10 single point (60 atoms, 48 k-points): 86 s on 16 vCPUs (Intel Xeon).", "Together these used 30 vCPU-minutes."]}}